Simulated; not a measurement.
{"reaction": "TeCl2 → TeCl + Cl", "what": "Loss of Cl from tellurium dichloride as a radical, in the gas", "about": "Each species is calculated as one uncharged molecule in vacuum, in its lowest form found, whatever its form in a real solid, liquid or vapour. Molecules are chosen to fill series, and some have never been made.", "series": ["Loss of Cl from MCl2 as a radical, in the gas", "Loss of X from TeClX as a radical, in the gas", "Loss of X from TeX2 as a radical, in the gas", "Loss of Cl from TeClZ as a radical, in the gas"], "method": {"program": "The DFT code, in Gaussian basis sets, with all electrons and scalar relativity (X2C).", "structures": "Shapes, conformers and spins were searched with the learned potential OrbMol-v2. The lowest few of each spin were then relaxed in PBE0-D3(BJ), which also gave the harmonic vibrations. That used x2c-TZVPPall on C and H, and the energies' basis on other atoms.", "energies": "Single points on those structures, each with a search for lower electronic states, in x2c-TZVPPall (quadruple zeta from K on) with added diffuse functions, and with no counterpoise correction. Open shells are unrestricted, and so is a singlet where that lowers it. Each species has the spin that is lowest in ωB97M-V, which is the main method. ωB97M(2) is a double hybrid.", "CCSD(T)": "On restricted Hartree–Fock orbitals, in x2c-TZVPPall, plus MP2's change on going to x2c-QZVPPall with added diffuse functions. Hf to Hg instead have cc-pwCVTZ-PP and cc-pwCVQZ-PP, with core potentials. The valence is correlated, with any shells just under it, and the rest is frozen. It isn't extrapolated to a complete basis.", "thermal_terms": "An ideal gas at 1 bar, of rigid rotors with PBE0-D3(BJ)'s unscaled harmonic vibrations. The entropy of modes under about 100 cm⁻¹ is damped by Grimme's formula. Only one conformer counts, so entropies and free energies of floppy molecules are rough. All the methods share these terms, and the spin–orbit shift.", "charges_and_bond_orders": "Intrinsic charges and spin populations come from the DFT code's own form of intrinsic atomic orbitals, and bond orders are Wiberg–Mayer indices in similar orbitals.", "spin_orbit_coupling": "Its shift is that of self-consistent two-component PBE0, in a triple-zeta basis with spin–orbit core potentials on heavy atoms. A light degenerate radical has its first-order lowering instead, and a free F, Cl or Br atom has its hydride's shift plus that lowering (an atom's from the DFT code's built-in PBE atom)."}, "check_against_measurements": "On 36 measured main-group bond enthalpies (nearly all to H, halogens or alkyls, and none of them to Ga or In), ωB97M-V is off by a mean of 10 kJ/mol (3.1%), and passes the marks that were set beforehand. Its changes between like molecules are 18% off, and 40 of the 40 clear ones have the right sign. The other methods' mean errors are PBE0-D3(BJ) 4.7% on 39, r²SCAN-D4 5.4% on 39, ωB97M(2) 3.3%, CCSD(T) 3.3% on 38. Cases that the two ωB97M functionals were probably fitted to don't count for those.", "check_of_the_search": "Of 139 random reactions that were searched again, with 2.5 times the effort and other random starts, 0 of 263 species and 2 of 32 saddles came out over 4 kJ/mol lower. The largest fall in a barrier was 41 kJ/mol (13%). The reaction enthalpies moved by a mean of 0.1 kJ/mol (0.04%). That leaves out 1 whose repeat hadn't ended.", "doubts": ["TeCl has a degenerate ground state, whose spin–orbit lowering (about 22 kJ/mol to first order) is treated only roughly, and may be missed in part or wholly. Every method shares that error."], "products_less_reactants": {"enthalpy_at_298_K_kJ_per_mol": {"ωB97M-V": 246.8, "PBE0-D3(BJ)": 252.2, "r²SCAN-D4": 251.8, "ωB97M(2)": 247.4, "CCSD(T)": 240.7}, "agreement": "The 5 values agree on its sign. They span 12 kJ/mol, or 5% of ωB97M-V's.", "its_parts_kJ_per_mol": {"ωB97M-V electronic energy": 274.4, "spin–orbit shift": -27.0, "PBE0-D3(BJ) zero-point energy": -3.0, "heating to 298 K": 2.3}, "PBE0-D3(BJ)_entropy_at_298_K_J_per_mol_K": 114, "ωB97M-V_Gibbs_energy_at_1_bar_kJ_per_mol": {"298 K": 213, "500 K": 189, "700 K": 166}, "D3(BJ)_dispersion's_part_of_PBE0's_value_kJ_per_mol": 5.3}, "the_broken_bond_in_PBE0-D3(BJ)": {"ligand": "Cl", "distances_Å": {"Te–Cl": 2.319}, "bond_order": 0.91, "relaxed_force_constant_N_per_m": 239, "ligand's_intrinsic_charge_e": -0.3, "ligand's_Bader_charge_e": -0.45, "electronic_energy_to_part_the_unrelaxed_fragments_kJ_per_mol": 279, "their_relaxation_afterwards_kJ_per_mol": {"the rest": 0, "the ligand": 0}}, "ceilings_on_the_rate": {"method": "A rough ceiling, as no path was searched: the equilibrium constant, times the rate at which the two products would rejoin if every collision of hard spheres 5 Å across did so, and at most kT/h. A barrier to rejoining, a change of spin or the need to line up makes the real rate lower, perhaps by powers of ten. It's the forward rate alone, in the high-pressure limit, so a small molecule at a reactor's pressure can be far slower, and a surface far faster. The rates aren't checked against measurements, and an error of 10 kJ/mol changes one 8-fold at 300 °C. The methods share their entropies, whose error can be tenfold too, and isn't in the spread.", "200 °C": {"log10_of_the_rate_per_s": {"ωB97M-V": -11.4, "PBE0-D3(BJ)": -12.0, "r²SCAN-D4": -11.9, "ωB97M(2)": -11.5, "CCSD(T)": -10.7}, "spread_across_methods_in_powers_of_ten": 1.3, "in_ωB97M-V": {"set_by": "the products' parting", "ΔH_kJ_per_mol": 247, "log10_of_the_prefactor_of_exp(−ΔH/RT)_per_s": 15.9}}, "300 °C": {"log10_of_the_rate_per_s": {"ωB97M-V": -6.7, "PBE0-D3(BJ)": -7.1, "r²SCAN-D4": -7.1, "ωB97M(2)": -6.7, "CCSD(T)": -6.1}, "spread_across_methods_in_powers_of_ten": 1.1, "in_ωB97M-V": {"set_by": "the products' parting", "ΔH_kJ_per_mol": 248, "log10_of_the_prefactor_of_exp(−ΔH/RT)_per_s": 15.9}}, "400 °C": {"log10_of_the_rate_per_s": {"ωB97M-V": -3.3, "PBE0-D3(BJ)": -3.7, "r²SCAN-D4": -3.7, "ωB97M(2)": -3.4, "CCSD(T)": -2.9}, "spread_across_methods_in_powers_of_ten": 0.9, "in_ωB97M-V": {"set_by": "the products' parting", "ΔH_kJ_per_mol": 248, "log10_of_the_prefactor_of_exp(−ΔH/RT)_per_s": 15.9}}}, "species": [{"species": "TeCl2", "name": "tellurium dichloride", "formula": "Cl2Te", "spin": "singlet", "starts_relaxed": {"by the learned potential": 8, "by DFT, until clearly higher": 3}, "in_PBE0-D3(BJ)": {"bonds_to_the_centre": [{"ligand": "Cl", "count": 2, "distances_Å": {"Te–Cl": 2.319}, "bond_order": 0.91, "relaxed_force_constant_N_per_m": 239, "ligand's_intrinsic_charge_e": -0.3}], "angles_degrees": {"Cl–Te–Cl": [99]}, "centre's_charge_e": {"intrinsic": 0.59, "Bader": 0.9}, "dipole_moment_D": 1.8, "highest_filled_level_eV": -6.65, "orbital_gap_eV": 3.97, "zero_point_energy_kJ_per_mol": 5.4, "entropy_at_298_K_J_per_mol_K": 304, "strongest_harmonic_infrared_bands_[cm⁻¹,km/mol]": [[129, 1], [374, 54], [392, 15]], "atoms_Å": "Te 0.000 0.000 0.000; Cl -0.679 -0.374 2.185; Cl 1.913 -1.310 -0.009"}}, {"species": "TeCl", "name": "tellurium monochloride", "formula": "ClTe", "spin": "doublet", "⟨S²⟩_in_ωB97M-V": 0.753, "starts_relaxed": {"by the learned potential": 8, "by DFT, until clearly higher": 1}, "in_PBE0-D3(BJ)": {"bonds_to_the_centre": [{"ligand": "Cl", "count": 1, "distances_Å": {"Te–Cl": 2.31}, "bond_order": 1.04, "relaxed_force_constant_N_per_m": 254, "ligand's_intrinsic_charge_e": -0.27}], "centre's_charge_e": {"intrinsic": 0.27, "Bader": 0.44}, "centre's_intrinsic_spin_population": 0.92, "dipole_moment_D": 1.35, "highest_filled_level_eV": -6.43, "orbital_gap_eV": 2.1, "zero_point_energy_kJ_per_mol": 2.4, "entropy_at_298_K_J_per_mol_K": 253, "strongest_harmonic_infrared_bands_[cm⁻¹,km/mol]": [[394, 27]], "atoms_Å": "Te 0.000 0.000 0.000; Cl -0.025 -2.109 0.943"}}, {"species": "Cl", "name": "chlorine atom", "formula": "Cl", "smiles": "[Cl]", "spin": "doublet", "⟨S²⟩_in_ωB97M-V": 0.752}], "run_times": ["search over shapes, conformers and spins, with the learned potential OrbMol-v2, 2 runs (2 to 3 atoms): 8 to 12 s each on 4 vCPUs (AMD EPYC).", "PBE0-D3(BJ) relaxations and vibrations, in the DFT code, 3 runs (1 to 3 atoms): 5 to 78 s each on 4 vCPUs (AMD EPYC, Intel Xeon).", "single points in four functionals, with PBE0's charges and bond orders, in the DFT code, 3 runs (1 to 3 atoms): 7 to 45 s each on 4 vCPUs (AMD EPYC, Intel Xeon).", "PBE0 single points without and with spin–orbit coupling, in the DFT code, 3 runs (2 to 3 atoms): 3 to 13 s each on 4 vCPUs (AMD EPYC).", "CCSD(T) in a triple-zeta basis, and MP2 in a quadruple-zeta one, in the DFT code (3 atoms): 7 s on 8 vCPUs (AMD EPYC).", "CCSD(T) in a triple-zeta basis, and MP2 in a quadruple-zeta one, in the DFT code, 2 runs (1 to 2 atoms): 4 to 16 s each on 4 vCPUs (AMD EPYC).", "PBE0-D3(BJ) single points of the two unrelaxed fragments, in the DFT code (2 atoms): 7 s on 4 vCPUs (AMD EPYC)."]}